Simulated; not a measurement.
{"formula": "RbBH4", "space_group": "F-43m", "property": "relaxed structure and ground state", "method": {"name": "PBE", "program": "dft", "in_general": "The crystal is relaxed with density functional theory in a plane-wave PAW code, using PBE, a GGA functional, with spin. DFT starts from a learned potential's guess (PET-MAD or PET-OMat) where that lies near the starting structure, and from the starting structure too where the guess goes far. A few collinear magnetic orders are tried wherever a moment survives, and the relaxation keeps the starting symmetry unless such an order lowers it. All this is at 0 K, for perfectly ordered crystals, without zero-point energy, spin–orbit coupling, a Hubbard U or long-range dispersion forces.", "caveats": ["At room temperature it is cubic, with its BH₄ ions oriented at random. This is an ordered cubic model, in which they all have the same orientation."]}, "structure": {"cell": {"a": 7.035}, "sites": [["Rb", "4a", 0, 0, 0], ["B", "4b", 0.5, 0.5, 0.5], ["H", "16e", 0.399, 0.399, 0.399]], "relaxed_in": "PBE", "starting_structure": "a calculated one from the Materials Project", "before_relaxation": {"space_group": "F-43m", "cell": {"a": 6.906}, "sites": [["Rb", "4a", 0, 0, 0], ["B", "4b", 0.5, 0.5, 0.5], ["H", "16e", 0.3976, 0.3976, 0.3976]]}}, "values": {"volume_Å3_per_atom": 14.51, "density_g_per_cm3": 1.91, "formation_energy_eV_per_atom": -0.396, "band_gap_eV": 6.11, "least_direct_gap_eV": 6.14, "magnetic_order": "none"}, "notes_on_the_results": {"notes": ["Relaxed RbBH₄: space group F-43m, 6 atoms in the primitive cell, 14.51 Å³ per atom, 1.91 g/cm³", "Neighbours: Rb has 12 H at 2.98 Å. B has 4 H at 1.23 Å. H has 1 B at 1.23 Å and 3 Rb at 2.98 Å.", "Formation energy: −0.396 eV per atom, from bcc Rb (space group Im-3m), α-rhombohedral B (space group R-3m) and H₂ molecules.", "Magnetism: no moments survive from a start with parallel spins.", "Band gap (PBE): 6.11 eV, indirect, from Γ to X. The least direct gap is 6.14 eV, at Γ."]}, "run_times": {"this_calculation": ["The learned potential PET-MAD, first guess at the structure, which DFT may not use (6 atoms): 17 s on 4 vCPUs (Intel Xeon).", "PBE single point (6 atoms, 5×5×5 k-mesh, spin-polarised): 4 s on 4 vCPUs (Intel Xeon).", "PBE relaxation, 3 runs (6 atoms): from 5 s (5×5×5 k-mesh, 6 steps) to 9 s (432 k-points, 2 steps) on 4 vCPUs (Intel Xeon), summing to 19 s.", "PBE single point with band energies, 3 runs (6 atoms, 5×5×5 k-mesh): from 4 s (bands at 11 k-points) to 5 s (bands at 47 k-points) on 4 vCPUs (Intel Xeon), summing to 13 s.", "Together these used 3.5 vCPU-minutes."]}}